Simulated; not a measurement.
{"formula": "Fe2NiPt4Cu", "space_group": "P4mm", "property": "relaxed structure and formation energy", "method": {"name": "r²SCAN", "program": "our DFT code", "known_error": "On magnetic metals in our tests, it missed measured formation enthalpies by 0.08 eV per atom and volumes by 2% on average. Its competing phases and elements may have used any of our builds. Put on one zero, their energies agreed within 0.13 meV per atom in nine of ten, but about one magnetic run in fifty ended in another state."}, "notes": ["A learned potential took the relaxation's first steps, and DFT finished it. No distortion of lower symmetry was looked for, except any that an order of spins or orbitals brings, so the crystal may be unstable against one.", "The values with spin–orbit coupling rest on a further run, with no atom moved and the spins started along c. All the others leave it out. In our tests on six compounds, our DFT code and VASP differed by 0.01 eV per atom on average in the coupling's effect on the formation energy.", "The hull is built from a list of measured and predicted phases of these elements, in the same method. Most of those were relaxed by a learned potential and then loosely by DFT, which in a few left the potential's cell as it was.", "In our tests the cohesive energies of 22 transition metals missed by 0.4 eV per atom on average, and a compound carries its elements' errors in proportion.", "The states at the Fermi level are averaged over about 0.1 eV.", "A label such as Fe1 counts that element's sites, in the structure's order.", "Our list of phases has no other structure of this formula, so none was compared.", "The relaxed crystal is itself among the listed phases, one from the Materials Project.", "r²SCAN puts the magnetic metals Cr, Fe and Co too low in energy beside many of their compounds, so one that has been made can seem unstable, most of all where that element is among its competing phases. In our tests, the formation energies of CoSb, Co₂P, Zr₂Co, HfCo₂, FeGe, FeSi and Cr₃Si lay about 0.1 to 0.2 eV per atom above measured ones, but those of Pt's alloys with Cr or Fe (CrPt₃, FePt, FePt₃ and Fe₃Pt) lay about as far below.", "r²SCAN can give a metal moments that are too large, or that the real one lacks, and can choose the wrong order."], "values": {"formation_energy_eV_per_atom": -0.252, "energy_above_hull_meV_per_atom": 64, "cohesive_energy_eV_per_atom": 5.33, "band_gap_eV": 0.0, "states_at_fermi_level_per_eV_per_atom": 0.64, "unenhanced_sommerfeld_coefficient_mJ_per_K2_per_mol_of_atoms": 1.52, "density_g_per_cm3": 15.47, "volume_Å3_per_atom": 13.61, "magnetic_order": "ferromagnetic", "kind_of_order_is_decided_in_this_method": true, "net_moment_μB_per_formula_unit": 8.73, "formation_energy_with_spin_orbit_eV_per_atom": -0.238, "band_gap_with_spin_orbit_eV": 0.0, "states_at_fermi_level_with_spin_orbit_per_eV_per_atom": 0.69, "dimensions_of_bonding": 3, "is_polar": true, "nearest_neighbours_Å": {"Ni–Pt": 2.6, "Fe–Pt": 2.65, "Pt–Cu": 2.65}, "neighbours": {"Fe1 and Fe2": "8 Pt at 2.65 to 2.69 Å and 4 Fe at 2.73 Å [cuboctahedron]", "Ni": "8 Pt (4 at 2.60 and 4 at 2.64 Å) and 4 Ni at 2.73 Å [cuboctahedron]", "Pt1": "8 Fe (4 at 2.68 and 4 at 2.69 Å) and 4 Pt at 2.73 Å [cuboctahedron]", "Pt2": "4 Ni at 2.64 Å, 4 Fe at 2.68 Å and 4 Pt at 2.73 Å [cuboctahedron]", "Pt3": "4 Ni at 2.60 Å, 4 Cu at 2.65 Å and 4 Pt at 2.73 Å [cuboctahedron]", "Pt4": "4 Fe at 2.65 Å, 4 Cu at 2.67 Å and 4 Pt at 2.73 Å [cuboctahedron]", "Cu": "8 Pt (4 at 2.65 and 4 at 2.67 Å) and 4 Cu at 2.73 Å [cuboctahedron]"}, "shortest_distances_of_other_pairs_Å": {"Ni–Cu": 3.55, "Fe–Cu": 3.65, "Fe–Ni": 3.66}, "lowest_mixture_of_other_formulas": [{"formula": "FePt2Cu", "space_group": "I4/mmm", "share_of_atoms": 0.5, "formation_energy_eV_per_atom": -0.327, "structure_is_from": "OQMD"}, {"formula": "FeNiPt2", "space_group": "P4/mmm", "share_of_atoms": 0.5, "formation_energy_eV_per_atom": -0.305, "structure_is_from": "the Materials Project"}], "energy_above_that_mixture_meV_per_atom": 64}, "structure": {"cell": {"a": 2.732, "c": 14.584}, "sites": [["Fe", "1a", 0, 0, 0], ["Fe", "1a", 0, 0, 0.2555], ["Ni", "1a", 0, 0, 0.5064], ["Pt", "1b", 0.5, 0.5, 0.1281], ["Pt", "1b", 0.5, 0.5, 0.3826], ["Pt", "1b", 0.5, 0.5, 0.6256], ["Pt", "1b", 0.5, 0.5, 0.8756], ["Cu", "1a", 0, 0, 0.7496]], "relaxed_in": "r²SCAN", "before_relaxation": {"source": "a calculated one from the Materials Project", "space_group": "P4mm", "cell": {"a": 2.72, "c": 14.887}, "sites": [["Fe", "1a", 0, 0, 0], ["Fe", "1a", 0, 0, 0.2518], ["Ni", "1a", 0, 0, 0.5021], ["Pt", "1b", 0.5, 0.5, 0.1261], ["Pt", "1b", 0.5, 0.5, 0.377], ["Pt", "1b", 0.5, 0.5, 0.6228], ["Pt", "1b", 0.5, 0.5, 0.8763], ["Cu", "1a", 0, 0, 0.749]]}}, "notes_on_the_results": {"notes": ["The formation energy is relative to ferromagnetic bcc Fe, ferromagnetic fcc Ni, fcc Pt and fcc Cu."]}, "run_times": {"relaxation_and_ground_state": ["Our DFT code, r²SCAN single point, 14 runs: from 12 s (8 atoms, 324 k-points, light settings) to 1.7 min (16 atoms, 200 k-points, spin-polarised, light settings) on 4 vCPUs (AMD EPYC), summing to 10 min.", "Our DFT code, r²SCAN single point, 11 runs (spin-polarised): from 24 s (16 atoms, 200 k-points, light settings) to 66 s (32 atoms, 196 k-points) on 16 vCPUs (AMD EPYC), summing to 6.8 min.", "Our DFT code, r²SCAN relaxation, 3 runs (spin-polarised): from 23 s (8 atoms, 392 k-points, 5 steps) to 97 s (32 atoms, 100 k-points, 5 steps) on 16 vCPUs (AMD EPYC), summing to 2.9 min.", "Our DFT code, r²SCAN single point with band energies (8 atoms, 784 k-points, bands at 213 k-points, spin-polarised): 31 s on 16 vCPUs (AMD EPYC).", "Our DFT code, r²SCAN single point with density of states (8 atoms, 162 k-points, 1,296-point k-mesh for the density of states, spin-polarised): 38 s on 4 vCPUs (AMD EPYC).", "Our DFT code, r²SCAN+SOC single point with density of states (8 atoms, 162 k-points, 1,296-point k-mesh for the density of states): 33 s on 16 vCPUs (AMD EPYC).", "Together these used 3.6 vCPU-hours."]}}